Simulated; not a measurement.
{"formula": "Fe3Pd4Cu", "space_group": "I4/mmm", "property": "magnetic ground state among collinear orders", "method": {"name": "r²SCAN", "program": "dft", "known_error": "On metals of V to Ni other than oxides and halides in our tests, it told rightly whether a magnet has a net moment or is an antiferromagnet in 82 of 96, made strong magnets' net moments 14% too large on average, and gave moments to 13 of 22 that have no magnetic order. Its competing phases and elements may have used any of our builds. Put on one zero, their energies agreed within 0.13 meV per atom in nine of ten, but about one magnetic run in fifty ended in another state."}, "notes": ["The moments are spins alone, and a site's is that within a sphere whose radius is about 0.4 of its atom's shortest bond.", "A label such as Fe1 counts that element's sites, in the structure's order.", "Moments that are too large can reverse the polarisation's sign, as they do in iron.", "r²SCAN puts the magnetic metals Cr, Fe and Co too low in energy beside many of their compounds, so one that has been made can seem unstable, most of all where that element is among its competing phases.", "In our tests r²SCAN made most magnetic metals' net moments too large, a few by over half. A weak moment can be several times too large, and even a large one may not be real."], "caution": "Some of these results are doubtful; see the notes after them.", "structure": {"cell": {"a": 3.881, "c": 14.474}, "sites": [["Fe", "2a", 0, 0, 0], ["Fe", "4e", 0, 0, 0.2519], ["Pd", "8g", 0, 0.5, 0.123], ["Cu", "2b", 0, 0, 0.5]], "relaxed_in": "r²SCAN", "starting_structure": "a calculated one from the Alexandria database"}, "values": {"magnetic_order": "ferromagnetic", "kind_of_order_is_decided_in_this_method": true, "net_moment_μB_per_formula_unit": 11.1, "magnetisation_T": 1.19, "site_moments_μB": {"Fe1": 3.44, "Fe2": 3.31, "Pd": 0.35, "Cu": 0.05}, "spin_polarisation_at_fermi_level_percent": -62, "list_of_orders": [{"order": "parallel spins", "energy_meV_per_magnetic_atom": 0}, {"order": "spins opposed in none of the Fe2–Fe2 pairs at 2.74 Å, half of the Fe1–Fe2 pairs at 3.65 Å and none of the Fe1–Fe1 pairs at 3.88 Å", "energy_meV_per_magnetic_atom": 40}, {"order": "spins opposed in none of the Fe2–Fe2 pairs at 2.74 Å, all of the Fe1–Fe2 pairs at 3.65 Å and none of the Fe1–Fe1 pairs at 3.88 Å", "energy_meV_per_magnetic_atom": 70}, {"order": "spins opposed in all of the Fe2–Fe2 pairs at 2.74 Å, all of the Fe1–Fe2 pairs at 3.65 Å and none of the Fe1–Fe1 pairs at 3.88 Å", "energy_meV_per_magnetic_atom": 86}]}, "ground_state": {"method": "r²SCAN", "program": "dft", "energy_above_hull_meV_per_atom": 18}, "notes_on_the_results": {"notes": ["By their coarse meshes of k-points, the list's energies can be several meV off.", "The polarisation is averaged over about 0.1 eV, and is negative since it favours the minority spin.", "This is the lowest state found from 12 collinear starts. The list's distances and energies, per Fe, are from rougher runs with fewer k-points, on the structure relaxed from parallel spins. With the two compared states relaxed and with the full k-points, the best other state lies 46 meV per Fe higher. The list leaves out further states, from +89 up."]}}